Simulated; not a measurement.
{"material": "amorphous Hf₆₅Ta₂₃La₁₂ oxide", "family": "amorphous high-κ oxides", "design": {"base": "Hf", "second": "La", "second_percent": 12, "third": "Ta", "third_percent": 23, "fourth": null, "fourth_percent": 0, "nitrogen": 0}, "nominal_atomic_percent": {"Hf": 21.28, "La": 3.93, "O": 67.27, "Ta": 7.53}, "method": "One cell of this glass, which learned potentials quenched from the melt and DFT then relaxed. One cell's values scatter about the glass's. Springs kept the hot anions from pairing. So fast a quench leaves more disorder than a real glass has, and the composition may really crystallise or unmix. VASP then calculated the cells in r²SCAN+rVV10 at one k-point, without spin. A cell counts as relaxed if no force is over 0.15 eV/Å. A learned potential proposes how the ions follow a strain or a field, and directions in which it slides are pinned. That can leave one cell's modulus a fifth too high. The moduli are Voigt's averages, an upper bound. Neighbours are counted within 1.32 times the cation's usual distance to its three nearest anions, and their means are over the cations. The mean bond length averages each kind of bond's median. The formation energy is from the elements' crystals and molecules, whose runs had their own cutoff and k-meshes, with no correction. The electrons' responses are plain r²SCAN's. The spectrum is of independent electrons on a finer mesh, with the empty bands raised by HSE06's shift. Tauc's line is fitted where α is 30,000 to 200,000 per cm, and no gap is given where it ends well below the cells' lowest transitions. The index is at 633 nm, from ε∞ in a finite field, with that spectrum's dispersion.", "check_against_measurements": {"summary": "Against measurements on dense films and bulk glasses of oxides and oxynitrides, this method's mean error, and its root-mean-square error in a change, were: density 1% low and 5% (45 cases); Young's modulus 18% low and 21% (29 cases); index 1% high and 3% (34 cases); dielectric constant κ 3% low and 37% (76 cases); Tauc gap 13% low and 23% (31 cases, and 1 with no value). Over amorphous materials of all sorts, they were 1% high and 2% for 50 bond lengths, and 1% high and 13% for 53 coordination numbers. No formation energy or thermal conductivity was compared.", "properties": {"density": {"bar": "met", "least_change_taken_as_resolved": "12%"}, "Young's modulus": {"bar": "missed, with an error in a change of 21% (23% among films), against a bar of 11% and 64% for predicting no change", "least_change_taken_as_resolved": "26%"}, "refractive index": {"bar": "missed, with an error in a change of 4.1% among films, against a bar of 3.5% and 19% for predicting no change", "least_change_taken_as_resolved": "7%"}, "dielectric constant κ": {"bar": "missed, with an error in a change of 37% (45% among films), against a bar of 15% and 90% for predicting no change", "least_change_taken_as_resolved": "57%"}, "Tauc gap": {"bar": "missed, with an error in a change of 23%, against a bar of 9% and 39% for predicting no change", "least_change_taken_as_resolved": "26%"}, "mean bond length": {"bar": "missed, with an error in a change of 2.7% among films, against a bar of 2% and 22% for predicting no change", "least_change_taken_as_resolved": "4%"}, "mean coordination number": {"bar": "missed, with an error in a change of 13% (15% among films), against a bar of 10% and 69% for predicting no change", "least_change_taken_as_resolved": "17%"}}}, "atoms_in_the_cell": {"Hf": 22, "La": 4, "O": 70, "Ta": 8}, "density_g_per_cm3": 8.743, "youngs_modulus_gpa": 146.0, "mean_coordination": 6.471, "mean_bond_length_angstrom": 2.132, "formation_energy_ev_per_atom": -3.58, "static_dielectric_constant": 20.504, "refractive_index": 2.104, "tauc_gap_ev": 5.1, "bulk_modulus_gpa": 131.454, "shear_modulus_gpa": 55.518, "electronic_dielectric_constant": 4.285, "hse06_gap_between_levels_at_gamma_ev": 4.983, "failures": [], "structure_from_the_learned_potential": {"cubic_cell_side_angstrom": 11.127, "positions_angstrom": {"Hf": [[0.006, 0.102, 9.158], [6.231, 3.872, 2.992], [2.219, 1.195, 0.074], [4.711, 1.065, 2.088], [4.165, 6.711, 3.518], [10.312, 7.305, 9.57], [8.723, 2.341, 0.783], [10.379, 3.374, 9.319], [10.985, 9.277, 0.943], [5.099, 3.669, 10.542], [7.692, 5.313, 9.08], [5.06, 9.722, 4.134], [7.912, 9.261, 8.323], [4.939, 0.062, 9.541], [2.312, 6.412, 0.48], [5.266, 1.374, 5.908], [1.671, 5.791, 7.977], [10.935, 8.791, 6.419], [5.168, 4.799, 7.04], [0.308, 5.626, 4.692], [5.273, 6.953, 10.831], [1.488, 8.475, 3.55]], "La": [[7.638, 7.113, 5.358], [9.81, 0.553, 3.733], [2.628, 2.513, 7.982], [2.805, 2.963, 4.094]], "O": [[10.067, 5.531, 2.419], [5.352, 6.842, 8.79], [6.499, 8.506, 7.047], [6.922, 2.347, 6.746], [6.153, 1.67, 9.948], [1.58, 4.658, 1.239], [6.052, 3.863, 8.698], [6.543, 5.396, 10.784], [6.89, 4.356, 4.88], [9.174, 2.399, 5.046], [2.068, 6.46, 3.747], [9.691, 5.375, 9.393], [0.777, 8.766, 10.182], [3.942, 5.306, 10.76], [2.513, 10.987, 9.528], [1.249, 7.847, 1.539], [5.411, 2.959, 1.256], [9.722, 9.629, 9.228], [2.707, 7.673, 7.804], [4.697, 6.491, 5.987], [8.105, 3.277, 10.164], [6.24, 10.985, 5.137], [3.506, 2.464, 10.165], [8.694, 7.777, 3.349], [9.034, 9.657, 1.504], [1.537, 5.148, 6.059], [4.678, 1.023, 7.82], [8.964, 8.671, 6.676], [0.991, 9.819, 7.827], [10.474, 10.702, 5.735], [4.217, 9.244, 5.897], [4.333, 3.305, 6.09], [7.835, 2.765, 2.4], [3.009, 1.134, 5.864], [0.646, 3.889, 3.704], [0.848, 1.278, 4.368], [3.861, 0.076, 3.508], [2.791, 1.894, 1.855], [7.379, 0.116, 8.206], [0.446, 11.062, 0.125], [0.717, 1.177, 7.446], [11.068, 7.631, 4.769], [3.321, 7.978, 10.515], [6.485, 9.781, 10.203], [4.413, 4.724, 3.433], [10.423, 2.159, 2.018], [4.195, 6.844, 1.534], [7.279, 5.558, 2.36], [0.743, 4.036, 8.253], [3.447, 4.834, 8.087], [4.139, 0.206, 0.303], [0.031, 7.173, 7.69], [3.426, 8.647, 3.372], [0.828, 2.009, 9.921], [7.223, 5.475, 7.106], [1.126, 6.231, 9.969], [8.817, 3.5, 7.833], [8.217, 7.38, 9.179], [1.589, 9.556, 5.314], [9.86, 7.441, 0.454], [7.979, 0.557, 0.471], [9.499, 1.406, 9.134], [6.101, 10.472, 2.191], [7.015, 7.894, 0.867], [0.281, 9.931, 2.772], [9.543, 5.215, 5.47], [10.262, 3.747, 0.184], [5.848, 7.821, 3.929], [4.318, 9.45, 8.623], [5.289, 2.191, 3.818]], "Ta": [[8.483, 6.873, 1.838], [11.09, 4.047, 1.903], [8.38, 3.754, 5.914], [2.397, 9.041, 9.168], [7.3, 9.947, 0.841], [7.531, 1.955, 8.619], [1.274, 0.26, 5.834], [4.671, 8.034, 7.222]]}}, "structure_relaxed_by_dft": {"cubic_cell_side_angstrom": 11.022, "positions_angstrom": {"Hf": [[0.115, 0.07, 9.233], [6.388, 3.93, 2.878], [2.311, 1.155, 0.186], [5.031, 1.054, 2.156], [4.137, 6.59, 3.533], [10.213, 7.192, 9.419], [8.368, 2.164, 0.367], [10.24, 3.255, 9.128], [10.891, 9.168, 0.918], [5.073, 3.639, 10.481], [7.461, 5.455, 9.037], [5.007, 9.575, 4.204], [7.908, 9.28, 8.161], [4.868, 0.169, 9.542], [2.109, 6.128, 0.547], [5.116, 1.273, 5.599], [1.68, 5.683, 7.816], [10.847, 8.694, 6.354], [5.202, 4.489, 6.711], [0.214, 5.542, 4.534], [5.109, 6.857, 10.87], [1.453, 8.356, 3.509]], "La": [[7.594, 6.997, 5.246], [9.706, 0.452, 3.666], [2.612, 2.475, 7.964], [2.592, 3.088, 3.818]], "O": [[9.788, 5.655, 2.549], [5.452, 6.732, 8.854], [6.489, 8.363, 7.018], [6.615, 2.634, 6.431], [6.37, 1.609, 10.046], [1.144, 4.57, 1.341], [5.83, 3.8, 8.584], [6.415, 5.281, 10.841], [6.81, 4.529, 4.815], [8.847, 2.487, 4.53], [2.072, 6.322, 3.703], [9.51, 5.303, 9.047], [0.777, 8.75, 10.068], [3.758, 5.114, 10.697], [2.585, 10.899, 9.469], [1.177, 7.705, 1.532], [5.541, 2.924, 1.26], [9.743, 9.515, 8.989], [2.764, 7.521, 7.803], [4.748, 6.326, 5.953], [7.998, 3.356, 9.684], [6.264, 10.728, 5.269], [3.747, 2.161, 10.013], [8.554, 8.129, 3.163], [8.946, 9.904, 1.089], [1.445, 5.047, 5.918], [5.18, 1.202, 7.8], [8.882, 8.539, 6.55], [1.108, 9.739, 7.723], [10.337, 10.608, 5.732], [4.122, 9.031, 5.948], [4.072, 3.141, 5.754], [8.183, 3.59, 1.808], [3.039, 0.8, 6.27], [0.308, 3.748, 3.605], [0.949, 1.272, 4.438], [4.089, 0.433, 3.882], [3.049, 1.921, 1.88], [7.682, 0.274, 7.93], [0.677, 10.921, 0.273], [0.552, 1.191, 7.523], [10.898, 7.545, 4.677], [3.255, 7.821, 10.457], [6.581, 9.97, 10.076], [4.475, 4.623, 3.31], [10.045, 1.925, 1.806], [4.022, 6.693, 1.569], [7.027, 5.874, 2.591], [0.778, 3.963, 8.174], [3.461, 4.725, 7.821], [4.231, 0.099, 0.455], [0.097, 7.099, 7.583], [3.388, 8.608, 3.355], [1.018, 2.037, 9.913], [7.232, 5.277, 7.067], [1.055, 6.136, 9.856], [8.895, 2.86, 7.466], [8.139, 7.415, 9.122], [1.537, 9.45, 5.248], [9.701, 7.425, 0.413], [7.184, 0.794, 1.336], [9.542, 1.301, 9.82], [5.83, 10.051, 2.323], [6.828, 7.888, 0.797], [0.217, 9.801, 2.767], [9.455, 5.175, 5.469], [10.064, 3.742, 0.03], [5.77, 7.727, 3.999], [4.381, 9.376, 8.624], [5.891, 2.143, 3.738]], "Ta": [[8.38, 6.914, 1.863], [10.378, 3.874, 1.889], [8.304, 3.68, 5.772], [2.456, 8.937, 9.101], [7.101, 9.874, 0.881], [7.145, 2.02, 8.276], [1.248, 0.224, 5.938], [4.699, 7.839, 7.224]]}}, "run_times": ["melt and quench on the learned potential PET-MAD-S 1.6 (with VASP's single points, to correct its pressure), 6 runs (98 to 104 atoms): 7,939 to 8,351 s each on 4 vCPUs (AMD EPYC).", "r²SCAN+rVV10 relaxation in VASP, 6 runs (98 to 104 atoms): 588 to 3,905 s each on 16 vCPUs (AMD EPYC).", "r²SCAN response to a field in VASP, 4 runs (101 to 104 atoms): 2,505 to 4,521 s each on 16 vCPUs (AMD EPYC).", "r²SCAN+rVV10 force constants in VASP, 4 runs (101 to 104 atoms): 1,233 to 3,541 s each on 16 vCPUs (AMD EPYC).", "r²SCAN+rVV10 elastic constants in VASP, 6 runs (98 to 104 atoms): 1,085 to 4,345 s each on 16 vCPUs (AMD EPYC, Intel Xeon).", "HSE06 levels in VASP, 4 runs (101 to 104 atoms): 468 to 627 s each on 16 vCPUs (AMD EPYC).", "r²SCAN optical spectrum in VASP, 4 runs (101 to 104 atoms): 1,220 to 2,532 s each on 16 vCPUs (AMD EPYC)."]}